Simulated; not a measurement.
{"formula": "SrCo2AsN", "space_group": "Cmcm", "property": "orbital make-up of the electronic states", "method": {"name": "r²SCAN, with Löwdin's projections of the states", "program": "our DFT code", "known_error": "In our tests on 61 crystals, our DFT code and VASP agreed within 0.05 eV on a centre and 1 point on a share nine times in ten, but another choice of orbitals often changes a share by 10 to 60% of itself, and typically moves a centre by 0.1 eV, or by 0.3 for an early metal's d and 0.7 for a metal's p."}, "notes": ["Our DFT code projects the states on free atoms' orbitals, made orthogonal by Löwdin's method, and our own script averages over energy, so counts and shares are approximate.", "A shell's centre is the mean energy of the middle 80% of its filled states, over all its element's atoms, and its marks are the means around their 10% and 90% points. Its count includes its share of the bonds, so a formally empty shell has one too.", "What a shell has below the lowest energy that is counted, as in the 2s bands of N, O and F, is left out, so its count can be short.", "Energies are from the Fermi level, and states are counted down to −12 eV, or −17 for As 4s. A shell may have gaps between its marks, so its centre is a mean and needn't be a level. Weight in a distant band can pull a mark far out, and the centre too.", "Densities of states are of both spins, and are converged to about 5%, except beside narrow peaks and in dips. Those at the Fermi level are averaged over about 0.1 eV, so beside a steep edge they take in its tail.", "The rest of the states lies in shells that aren't named, such as most elements' outer s, or in no orbital, as between the atoms. Most metals' empty p shells aren't projected on, so their neighbours' counts and shares take in part of that weight.", "The empty d shell of Sr is projected on for the shares, and not for the counts.", "The d shell of Sr is wide enough to take in part of the neighbours' states, so its weight at the Fermi level can be too high.", "The remaining notes are on the crystal's structure and ground state.", "r²SCAN can give a metal moments that are too large, or that the real one lacks, and can choose the wrong order.", "r²SCAN puts the magnetic metals Cr, Fe and Co too low in energy beside many of their compounds, so this crystal's energy above the hull may be too high."], "structure": {"cell": {"a": 3.875, "b": 11.039, "c": 6.92}, "sites": [["Sr", "4c", 0, 0.4526, 0.25], ["Co", "8f", 0, 0.1582, 0.0539], ["As", "4c", 0, 0.7298, 0.25], ["N", "4a", 0, 0, 0]], "relaxed_in": "r²SCAN", "starting_structure": "a calculated one from the Alexandria database"}, "values": {"filled_shells": {"Co 3d": {"electrons_per_atom": 7.7, "centre_eV": -2.75, "lower_mark_eV": -5.2, "upper_mark_eV": -1.0}, "As 4s": {"electrons_per_atom": 1.7, "centre_eV": -12.18, "lower_mark_eV": -12.7, "upper_mark_eV": -9.1}, "As 4p": {"electrons_per_atom": 4.1, "centre_eV": -4.34, "lower_mark_eV": -6.2, "upper_mark_eV": -1.7}, "N 2p": {"electrons_per_atom": 4.4, "centre_eV": -4.43, "lower_mark_eV": -6.3, "upper_mark_eV": -1.8}}, "states_at_the_fermi_level_per_eV_per_atom": 0.5, "mean_states_per_eV_per_atom_in_ranges_from_the_fermi_level": {"−1.5 to 0 eV": 0.53, "−0.3 to 0 eV": 0.37, "0 to 0.3 eV": 0.85, "0 to 1.5 eV": 0.74}, "shares_at_the_fermi_level_percent": {"Co 3d": 67, "N 2p": 13, "As 4p": 8, "Sr 4d": 7, "As 4s": 1, "the rest": 4}, "states_at_the_fermi_level_per_eV_per_atom_of_its_element": {"Sr 4d": 0.17, "Co 3d": 0.83, "As 4s": 0.02, "As 4p": 0.2, "N 2p": 0.33}}, "ground_state": {"method": "r²SCAN", "program": "our DFT code", "energy_above_hull_meV_per_atom": 36, "magnetic_order": "antiferromagnetic"}, "notes_on_the_results": {"notes": ["Within 1.5 eV of the Fermi level the density of states, per eV and atom and averaged over about 0.1 eV, is highest (1.03) at +0.60 eV. It stays above half of that from +0.03 to +1.18 eV. Within 1.5 eV of the Fermi level it is lowest (0.29) at the upper end of that range."]}, "run_times": {"this_property": ["Our DFT code, r²SCAN single point with density of states, 2 runs (20 atoms, 180 k-points, 1,020-point k-mesh for the density of states, spin-polarised): 2.6 to 3.1 min each on 16 vCPUs (AMD EPYC).", "Of these, the runs added for the analysis of the shells (methods run: r²SCAN) used 42 vCPU-minutes.", "Of these, the runs added for the analysis of the Fermi level (methods run: r²SCAN) used 50 vCPU-minutes.", "A calculation may also rest on runs that weren't added for it."]}}